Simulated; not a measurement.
{"formula": "Zn4SeS3", "space_group": "P-43m", "property": "a dopant's or impurity's charge states, levels and formation energy", "of": {"defect": "Ti on Zn's site"}, "series": ["Guests on Zn's site in Zn4SeS3 (P-43m)", "Ti on Zn's site in different crystals"], "results": {"r²SCAN": {"method": {"name": "r²SCAN supercell at one k-point, searched from several starting structures in PBEsol, corrected for its size, and set against HSE06's band edges, with the energies of the states that are stable or nearly so from a larger supercell of 96 atoms", "program": "VASP 6.6.1 for the supercells and the alignment of the band edges, and our DFT code for the host's permittivities, gap in HSE06 and competing phases, with our own scripts for the search, the relaxations and the size correction", "known_error": "As it's run here, against 45 measured levels of 3d metals on a site (19 in Si or Ge), this method was 0.21 eV off on average, or 17% of the gap (101% at worst), and mostly too high, where guessing mid-gap is 24% off. Any that it didn't find in the gap (8) count as at its edge. That missed our pass mark, since it often mistook the change from one guest to another. As it's run here, 30 levels of 3d metals were 0.19 eV from measured ones on average, or 22% of their mean depth, and mostly too high. Any that it didn't find in the gap (1) count as at its edge. The tests of the method as it's run here weren't blind: the calculation, and our rules for which values count, were refined after results on those cases had been seen, though nothing was fitted to them. With earlier builds and no larger supercell, a blind test passed our mark on 28 levels of Ti to Cu, nearly all in tetrahedral semiconductors, whose depths were 0.18 eV from measured ones on average (21% of the mean depth), though both in gaps of over 3.5 eV were 0.8 eV too high. Formation energies were checked only for 8 interstitial 3d metals in Si, and were 0.43 eV (16%) from measured ones on average, and mostly too low.", "formation_energies": "They are VASP's, all lowered by 0.06 eV, which is our DFT code's difference from it on single points at a charge of +1, each with its own elements. That is because VASP's PAW files here are lighter."}, "values": {"host_band_gap_in_HSE06_eV": 3.03, "stable_charges": [2, 1, 0], "transition_levels": [{"charges": "+2/+1", "above_valence_band_eV": 0.88, "below_conduction_band_eV": 2.15}, {"charges": "+1/0", "above_valence_band_eV": 1.8, "below_conduction_band_eV": 1.23}], "formation_energy_with_fermi_level_at_valence_band_top_eV": {"+2": -1.29, "+1": -0.41, "0": 1.4, "-1": 5.07, "-2": 8.18}, "formation_energy_with_fermi_level_in_mid_gap_eV": 1.11, "growth_for_these_energies": {"favours_the_defect": "most", "chemical_potentials_from_elements_at_0_K_eV": {"Ti": -1.58, "Zn": -0.23}, "in_equilibrium_with": ["the phases into which the crystal would decompose, in its place", "solid ZnS from the Materials Project", "solid TiS from the Materials Project"]}, "unpaired_electrons": {"+2": 0, "+1": 1, "0": 2}, "further_charges_may_be_stable": true}, "bader_charges": {"method": "Bader's partition of r²SCAN's density in our DFT code, on VASP's structures and spins, in units of e. They are usually much smaller than formal charges.", "by_the_cell's_charge": {"+2": {"guest": 1.83, "atom_that_it_replaces": 0.93, "nearest_neighbours": [{"element": "Se", "count": 1, "mean_charge": -0.84, "in_the_perfect_crystal": -0.84}, {"element": "S", "count": 3, "mean_charge": -0.98, "in_the_perfect_crystal": -0.97}]}, "+1": {"guest": 1.68, "atom_that_it_replaces": 0.93, "nearest_neighbours": [{"element": "Se", "count": 1, "mean_charge": -0.91, "in_the_perfect_crystal": -0.84}, {"element": "S", "count": 3, "mean_charge": -1.04, "in_the_perfect_crystal": -0.97}]}, "0": {"guest": 1.4, "atom_that_it_replaces": 0.93, "nearest_neighbours": [{"element": "Se", "count": 1, "mean_charge": -0.95, "in_the_perfect_crystal": -0.84}, {"element": "S", "count": 3, "mean_charge": -1.07, "in_the_perfect_crystal": -0.97}]}}}, "second_code": {"method": "Our DFT code repeated the stable states in r²SCAN as single points on VASP's structures and spins, with its own PAW files and its own energies of the elements. It then searched each for a lower electronic state, with the spin free and the atoms held. The structures, the band edges, any change in a larger supercell and any hydrogen-like estimate are taken from the first calculation, so those aren't checked.", "levels_above_valence_band": {"(+2/+1)": {"VASP_eV": 0.88, "dft_eV": 0.87, "difference_as_percent_of_the_gap": -0.4}, "(+1/0)": {"VASP_eV": 1.8, "dft_eV": 1.81, "difference_as_percent_of_the_gap": 0.4}}, "formation_energy_from_the_elements_in_mid_gap": {"VASP_eV": -0.18, "dft_eV": -0.24, "difference_as_percent": -33.5}, "search_by_charge": {"+2": "It found no state more than 0.05 eV lower.", "+1": "It found no state more than 0.05 eV lower.", "0": "It found no state more than 0.05 eV lower."}}, "g0w0": {"method": "Our DFT code ran G₀W₀ from r²SCAN, without spin–orbit coupling, on the host's own cell, with a k-mesh of 3×3×3, and on the defect's closed shells, with the supercell's 48 sites and one k-point. A closed shell's quasiparticle gives the level with the atoms held, and our own code corrects that for the cell's size, taking its charge as a point. VASP's energy of the relaxation that follows is added where an electron leaves, and subtracted where one arrives. A level that takes several electrons at once is the mean of its steps. These levels weren't converged in the cell's size or checked against measurements, and a d or f level can depend strongly on the functional from which G₀W₀ starts.", "host's_gap_eV": 3.4, "levels": {"(+2/+1)": {"r²SCAN's_level_as_percent_of_HSE06's_gap": 29, "G₀W₀'s_level_above_its_valence_band_eV": 1.16, "as_percent_of_its_gap": 34, "steps": [{"from_charge": 2, "to_charge": 1, "G₀W₀'s_level_with_the_atoms_held_eV": 1.43, "r²SCAN's_relaxation_energy_eV": 0.34, "change_in_a_larger_supercell_eV": 0.06}]}}}}, "HSE06": {"method": {"name": "HSE06 supercell at one k-point, with the atoms relaxed from where r²SCAN left them after a search in PBEsol, and corrected for its size, with r²SCAN's changes of energy in a larger supercell of 96 atoms", "program": "Our DFT code, after the semilocal runs in VASP 6.6.1, with our own scripts for the search, the relaxations and the size correction", "known_error": "As it's run here, against 45 measured levels of 3d metals on a site (19 in Si or Ge), this method was 0.18 eV off on average, or 16% of the gap (101% at worst), where guessing mid-gap is 24% off. Any that it didn't find in the gap (7) count as at its edge. That missed our pass mark, since it often mistook the change from one guest to another. As it's run here, 30 levels of 3d metals were 0.18 eV from measured ones on average, or 21% of their mean depth. Any that it didn't find in the gap (5) count as at its edge. The tests of the method as it's run here weren't blind: the calculation, and our rules for which values count, were refined after results on those cases had been seen, though nothing was fitted to them."}, "values": {"host_band_gap_eV": 3.03, "stable_charges": [2, 1, 0], "transition_levels": [{"charges": "+2/+1", "above_valence_band_eV": 0.53, "below_conduction_band_eV": 2.5}, {"charges": "+1/0", "above_valence_band_eV": 1.73, "below_conduction_band_eV": 1.31}]}}, "DD-RSH-CAM": {"method": {"name": "DD-RSH-CAM supercell at one k-point, with the atoms relaxed from where r²SCAN left them after a search in PBEsol, and corrected for its size, with r²SCAN's changes of energy in a larger supercell of 96 atoms", "program": "Our DFT code, after the semilocal runs in VASP 6.6.1, with our own scripts for the search, the relaxations and the size correction", "known_error": "As it's run here, against 42 measured levels of 3d metals on a site (19 in Si or Ge), this method was 0.23 eV off on average, or 19% of the gap (89% at worst), where guessing mid-gap is 24% off. Any that it didn't find in the gap (7) count as at its edge. That missed our pass mark, since it often mistook the change from one guest to another. It gave no value for 3 more. As it's run here, 27 levels of 3d metals were 0.44 eV from measured ones on average, or 51% of their mean depth. We count that as a miss. Any that it didn't find in the gap (7) count as at its edge. It gave no value for 3 more, which may be the harder ones. The tests of the method as it's run here weren't blind: the calculation, and our rules for which values count, were refined after results on those cases had been seen, though nothing was fitted to them."}, "values": {"host_band_gap_eV": 3.71, "stable_charges": [2, 1, 0], "transition_levels": [{"charges": "+2/+1", "above_valence_band_eV": 0.61, "below_conduction_band_eV": 3.1}, {"charges": "+1/0", "above_valence_band_eV": 2.02, "below_conduction_band_eV": 1.69}]}}}, "formation_energy_from_the_elements_in_mid_gap": {"about": "The guest comes from its element at 0 K, and any atom that it replaces returns to its own, so no compound limits their chemical potentials. The Fermi level is in the middle of HSE06's gap, and each method has its own lowest charge there. The elements have r²SCAN's structures and magnetic orders in each method, but for weak moments and moves worth under 0.05 eV, and any change that r²SCAN found in a larger supercell is added in each. Unless it's noted otherwise, the r²SCAN and rev-vdW-DF2 values are VASP's, shifted by our DFT code's difference from it on single points in r²SCAN. The HSE06 value comes from the same code and supercells as its levels, with no dispersion forces. The rev-vdW-DF2 value comes from single points in VASP on r²SCAN's structures and spins, at each charge within 0.5 eV of the lowest in r²SCAN. HSE06's and rev-vdW-DF2's formation energies haven't been checked against measurements. HSE06's value rests on elemental Ti, and a hybrid is poorly suited to a metal with partly filled d bands.", "r²SCAN": {"program": "VASP, shifted towards our DFT code", "charge": 1, "energy_eV": -0.24}, "HSE06": {"program": "our DFT code", "charge": 1, "energy_eV": -0.46, "by_charge_with_fermi_level_at_valence_band_top_eV": {"+2": -2.51, "+1": -1.98, "0": -0.25}}, "rev-vdW-DF2": {"program": "VASP, shifted towards our DFT code", "charge": 1, "energy_eV": 0.05}, "agreement": {"on_the_sign": "too near zero to tell", "spread_eV": 0.51, "spread_as_percent_of_the_mean_size": 204}}, "explaining_quantities": {"about": "These are for the first supercell, and the charges that came out stable, except those whose energy is only an estimate. Each functional relaxes from the last one's structure, and stops once it's predicted to gain under 8 meV more (16 in r²SCAN, after its first step), so distances may be a few hundredths of an Å off its own minimum, or still the last one's. One k-point can split bonds that should be equal, by as much as 6% for a soft centre in a narrow gap, and so a splitting of that size doesn't show a real distortion. A guest's move off its site may be false too. Orbitals are Kohn–Sham ones at the supercell's one k-point, which misses the band edges, and count from that functional's own valence-band top with no correction for the cell's charge, so they aren't transition levels. The nearest atoms needn't all be bonded.", "host_band_edges_on_r²SCAN's_structure_with_the_mean_potentials_aligned": {"r²SCAN": {"valence_band_top_eV": 0.0, "conduction_band_bottom_eV": 2.4}, "HSE06": {"valence_band_top_eV": -0.42, "conduction_band_bottom_eV": 2.62}}, "host_static_permittivity_in_r²SCAN_principal_values": [8.8, 8.8, 8.8], "r²SCAN": {"moments_and_shares": "within VASP's atomic spheres", "nearest_atoms_of_the_replaced_atom_Å": {"S": [2.34, 2.34, 2.34], "Se": [2.42]}, "by_charge": {"+2": {"no_atom_moved_in_this_functional": true, "nearest_atoms_Å": {"S": [2.31, 2.31, 2.31], "Se": [2.4]}, "guest_off_its_site_Å": 0.03, "largest_move_of_a_host_atom_Å": 0.1, "the_cell's_moment_μB": 0, "highest_filled_orbital": {"eV": -0.59, "percent_on_the_guest": 0}, "lowest_empty_orbital": {"eV": 1.08, "percent_on_the_guest": 84}}, "+1": {"nearest_atoms_Å": {"S": [2.38, 2.39, 2.39], "Se": [2.48]}, "guest_off_its_site_Å": 0.05, "largest_move_of_a_host_atom_Å": 0.09, "the_cell's_moment_μB": 1, "moment_on_the_guest_μB": 0.9, "highest_filled_orbital": {"eV": 0.81, "percent_on_the_guest": 84}, "lowest_empty_orbital": {"eV": 1.43, "percent_on_the_guest": 87}}, "0": {"nearest_atoms_Å": {"S": [2.46, 2.46, 2.46], "Se": [2.55]}, "guest_off_its_site_Å": 0.04, "largest_move_of_a_host_atom_Å": 0.13, "the_cell's_moment_μB": 2, "moment_on_the_guest_μB": 1.6, "highest_filled_orbital": {"eV": 1.81, "percent_on_the_guest": 89}, "lowest_empty_orbital": {"eV": 3.26, "percent_on_the_guest": 70}}}}, "HSE06": {"moments_and_shares": "Hirshfeld's and Voronoi's, in our DFT code", "nearest_atoms_of_the_replaced_atom_Å": {"S": [2.34, 2.34, 2.34], "Se": [2.42]}, "by_charge": {"+2": {"nearest_atoms_Å": {"S": [2.28, 2.29, 2.29], "Se": [2.39]}, "guest_off_its_site_Å": 0.03, "largest_move_of_a_host_atom_Å": 0.11, "the_cell's_moment_μB": 0, "highest_filled_orbital": {"eV": -0.62, "percent_on_the_guest": 0}, "lowest_empty_orbital": {"eV": 1.95, "percent_on_the_guest": 70}}, "+1": {"nearest_atoms_Å": {"S": [2.36, 2.37, 2.37], "Se": [2.47]}, "guest_off_its_site_Å": 0.05, "largest_move_of_a_host_atom_Å": 0.08, "the_cell's_moment_μB": 1, "moment_on_the_guest_μB": 0.91, "highest_filled_orbital": {"eV": 0.13, "percent_on_the_guest": 63}, "lowest_empty_orbital": {"eV": 2.51, "percent_on_the_guest": 73}}, "0": {"nearest_atoms_Å": {"S": [2.43, 2.43, 2.43], "Se": [2.51]}, "guest_off_its_site_Å": 0.04, "largest_move_of_a_host_atom_Å": 0.11, "the_cell's_moment_μB": 2, "moment_on_the_guest_μB": 1.68, "highest_filled_orbital": {"eV": 1.5, "percent_on_the_guest": 76}, "lowest_empty_orbital": {"eV": 4.15, "percent_on_the_guest": 30}}}}, "DD-RSH-CAM": {"moments_and_shares": "Hirshfeld's and Voronoi's, in our DFT code", "nearest_atoms_of_the_replaced_atom_Å": {"S": [2.34, 2.34, 2.34], "Se": [2.42]}, "by_charge": {"+2": {"nearest_atoms_Å": {"S": [2.28, 2.28, 2.28], "Se": [2.39]}, "guest_off_its_site_Å": 0.03, "largest_move_of_a_host_atom_Å": 0.1, "the_cell's_moment_μB": 0, "highest_filled_orbital": {"eV": -0.61, "percent_on_the_guest": 0}, "lowest_empty_orbital": {"eV": 2.73, "percent_on_the_guest": 68}}, "+1": {"nearest_atoms_Å": {"S": [2.35, 2.36, 2.36], "Se": [2.47]}, "guest_off_its_site_Å": 0.06, "largest_move_of_a_host_atom_Å": 0.08, "the_cell's_moment_μB": 1, "moment_on_the_guest_μB": 0.92, "highest_filled_orbital": {"eV": -0.4, "percent_on_the_guest": 35}, "lowest_empty_orbital": {"eV": 3.42, "percent_on_the_guest": 70}}, "0": {"nearest_atoms_Å": {"S": [2.43, 2.43, 2.44], "Se": [2.51]}, "guest_off_its_site_Å": 0.04, "largest_move_of_a_host_atom_Å": 0.11, "the_cell's_moment_μB": 2, "moment_on_the_guest_μB": 1.71, "highest_filled_orbital": {"eV": 1.09, "percent_on_the_guest": 75}, "lowest_empty_orbital": {"eV": 4.9, "percent_on_the_guest": 19}}}}}, "structure": {"host": {"relaxed_in": "r²SCAN", "relaxed_by": "our DFT code", "cell": {"a": 5.459}, "sites": [["Zn", "4e", 0.2564, 0.2564, 0.2564], ["Se", "1a", 0, 0, 0], ["S", "3c", 0, 0.5, 0.5]], "starting_structure": "an ordered model of a disordered alloy, made by putting other elements into a structure from the Materials Project or the Crystallography Open Database and relaxing it with the learned potential PET-OMat"}, "defect_in_r²SCAN": {"supercell_vectors_Å": [[-5.459, -5.459, 5.459], [-5.459, 5.459, 5.459], [-5.459, 0.0, -10.918]], "the_16_nearest_atoms_from_the_guest_by_charge_Å": {"+2": [["S", -1.41, 1.29, 1.29], ["S", 1.29, -1.41, 1.3], ["S", 1.29, 1.3, -1.4], ["Se", -1.39, -1.38, -1.38], ["Zn", 0.05, 2.68, 2.69], ["Zn", 2.68, 2.69, 0.06], ["Zn", 2.69, 0.05, 2.69], ["Zn", -0.1, 2.68, -2.87], ["Zn", 2.69, -2.86, -0.06], ["Zn", 2.68, -0.07, -2.88], ["Zn", -2.88, 2.69, -0.09], ["Zn", -0.07, -2.87, 2.7], ["Zn", -2.89, -0.07, 2.69], ["Zn", 0.02, -2.85, -2.86], ["Zn", -2.88, -2.85, 0.03], ["Zn", -2.88, 0.05, -2.86]], "+1": [["S", 1.32, -1.48, 1.31], ["S", 1.31, 1.38, -1.45], ["S", -1.46, 1.37, 1.31], ["Se", -1.44, -1.44, -1.42], ["Zn", 2.66, 0.01, 2.66], ["Zn", 0.0, 2.69, 2.67], ["Zn", 2.67, 2.69, 0.0], ["Zn", 2.65, -0.03, -2.87], ["Zn", -2.87, -0.03, 2.65], ["Zn", -0.06, -2.87, 2.67], ["Zn", 2.67, -2.87, -0.07], ["Zn", -0.08, 2.69, -2.88], ["Zn", -2.89, 2.69, -0.07], ["Zn", -0.03, -2.84, -2.86], ["Zn", -2.87, -2.84, -0.02], ["Zn", -2.86, 0.01, -2.85]], "0": [["S", 1.38, -1.5, 1.38], ["S", 1.37, 1.39, -1.5], ["S", -1.5, 1.38, 1.38], ["Se", -1.48, -1.48, -1.47], ["Zn", 2.66, 2.67, -0.03], ["Zn", 2.66, -0.02, 2.66], ["Zn", -0.04, 2.67, 2.67], ["Zn", -2.85, -0.03, 2.66], ["Zn", 2.66, -2.85, -0.02], ["Zn", 2.66, -0.01, -2.86], ["Zn", -0.02, -2.86, 2.67], ["Zn", -0.03, 2.67, -2.86], ["Zn", -2.86, 2.67, -0.02], ["Zn", -2.84, -0.02, -2.83], ["Zn", -0.03, -2.85, -2.83], ["Zn", -2.84, -2.85, -0.02]]}}}, "notes": {"on all the methods": ["Charges from +2 to −4 were calculated, in a supercell of 48 atoms whose images lie 9.5 Å apart. There, at one mean-value k-point, away from Γ, VASP relaxed 55 defect structures with PBEsol, and then, with r²SCAN, the best at each charge that the defect held. A relaxation stops, often at its first step in the second functional, once it is predicted to gain under 4 meV more in the first or 8 meV in the second (16 after its first step), and that gain is counted. One that runs out of steps may have up to 50 meV left. The size correction (after Kumagai and Oba) uses a static permittivity of 8.8. Of the structures in PBEsol, 12 began from random distortions, at charges of +2, +1 and 0. Where PBEsol left other forms near the best there, the lowest few were relaxed in r²SCAN too. Last, nine in PBEsol began from the best structure of a nearby charge. That stage found no clearly lower state that is counted.", "Only the nearest neighbours are listed, so longer bonds may be left out.", "Every value leaves out spin–orbit coupling, which in r²SCAN narrows the host's gap by 0.05 eV (2%).", "The host was relaxed with its symmetry kept. On a coarser k-mesh that both codes took, VASP's gap with the supercell's PAW files differs from our DFT code's in HSE06 by −0.020 eV (−0.7%), and in DD-RSH-CAM by −0.018 eV (−0.5%).", "DD-RSH-CAM's share of exact exchange comes from the electronic permittivity in r²SCAN, and wasn't made self-consistent. Fitted to the screening in the random-phase approximation on r²SCAN's bands, its inverse range is 1.28 Å⁻¹.", "The search can still miss a lower structure. In 91 settled defects of a random sample, twelve further random starting structures at each charge that they held lowered the least energy at some Fermi level by over 0.1 eV in 11, in r²SCAN's first supercell. The median of those falls was 0.4 eV (17% of the gap), and the largest 1.9 eV. Counting unstable charges too, 27 of 424 states fell by over 0.1 eV. This record's values include no such further random structures.", "To scale any error here, 0.1 eV is 3.3% of this crystal's gap in HSE06. The tests and other runs of ours that the methods' notes cite mostly used earlier builds of the programs."], "on r²SCAN": ["At a charge of −4, HSE06's search found another spin lower, by up to 0.36 eV. That may not have been run or counted in r²SCAN, so its energy there may be too high, and a level wrong or missing.", "Aligned by the mean electrostatic potential, HSE06's valence-band top lies 0.42 eV below r²SCAN's, and its conduction-band bottom 0.22 eV above r²SCAN's, whose gap is 2.40 eV with the supercell's settings. Unless it is said below, a deep level stays put while those edges move, so its depth changes by that edge's shift.", "With r²SCAN, VASP also relaxed the states that are stable or nearly so in a larger supercell, of 96 atoms whose images lie 13.4 Å apart, and corrected them likewise. That changed their energies by −0.09 eV at +2, −0.03 eV at +1 and −0.02 eV at 0. The results include those changes, while the structures and the relaxation that follows a capture are the first cell's. Any other charge takes the change of the nearest one that was repeated. Counting from the valence-band top, the first cell alone gave (+2/+1) at 0.82 eV; (+1/0) at 1.79 eV.", "At a charge of +2, it has 3 S at 2.31 Å and 1 Se at 2.40 Å, where Zn had 3 S at 2.34 Å and 1 Se at 2.42 Å. At a charge of +1, with one unpaired electron and 89% of the atoms' spin on one Ti, it has 3 S at 2.39 Å and 1 Se at 2.48 Å, where Zn had 3 S at 2.34 Å and 1 Se at 2.42 Å. At a charge of 0, with two unpaired electrons and 91% of the atoms' spin on one Ti, it has 3 S at 2.46 Å and 1 Se at 2.55 Å, where Zn had 3 S at 2.34 Å and 1 Se at 2.42 Å.", "These energies put the crystal 8 meV per atom above its competing phases of other formulas, which is within the functional's error, so it is taken as level with them, which narrows the chemical potentials' range or fixes them.", "At a charge of 0 the defect can capture a hole from the valence-band top, which frees 1.80 eV. Of that relaxation, 0.13 eV is the correction for the cell's size, mostly for the ions' polarisation beyond it. The motion and its forces are only those within the cell. By the forces that set off that motion, the phonons' mean energy is 34 meV, and so the Huang–Rhys factor is 11. That makes the band 0.26 eV wide at half its height in the cold, and 0.35 eV at 300 K. The two states' parabolas cross 1.4 eV up, which is the classical barrier to capture without light. Any error in HSE06's gap passes into these energies. Stiff modes rule the phonons' mean energy, so the Huang–Rhys factor is a lower bound. This isn't the light of a transition within Ti's own d or f shells, which wasn't calculated. In our tests of an earlier version of this method in GaN, emission peaks were 0.15 to 0.9 eV too low, or 4 to 26% of its gap.", "Where Ti has a partly filled d or f shell, its levels are less sure, since r²SCAN misplaces such a shell.", "With the Fermi level at the valence-band top, the formation energy is 12.64 eV at a charge of −3 and 17.73 eV at −4. By these runs those charges are never stable, and in a larger cell the defect may not keep them.", "With the Fermi level less than 0.64 eV above the valence-band top its energy is below zero, so it would form until it had pushed the Fermi level back.", "HSE06 often makes so wide a gap too narrow, by a few tenths of an eV or, in the widest, by over 2 eV, so levels may lie further from one edge or both than is given, and one just inside the true gap may be missed. The edges' error also passes into the formation energies of charged states, and of those with a shallow or localised carrier.", "The chemical potentials rest on energies at 0 K in r²SCAN, by our DFT code, of the elements, the host and any competing phases, each relaxed within its symmetry and searched for lower magnetic states in small cells. Those phases were picked from lists of known and predicted crystals by earlier calculations and learned potentials' estimates, so one may have been missed. Unmeasured cells that seem to be only the host with a little of the guest weren't counted.", "The formation energy depends only on the difference between the two chemical potentials, and other pairs may give the same."], "on HSE06": ["Our DFT code then relaxed the perfect cell and seven of the defect's structures in HSE06, on the same lattice. The perfect cell's atoms hardly moved. The valence-band top and the gap of 3.03 eV are HSE06's by our DFT code for the crystal's own cell, whose atoms were relaxed likewise, but on a k-mesh and with its symmetry kept. That hardly changed the gap.", "At each structure's end our DFT code searched for a lower electronic state, with the net spin free. The atoms were held in that search, so it can miss a state that is lower only once they have moved. At a charge of −4 the state that counts is that search's, with four unpaired electrons, and lies 0.36 eV below the state with no net spin from which the search began, which is part of its gain on relaxing.", "With r²SCAN, VASP also relaxed the states that are stable or nearly so in a larger supercell, of 96 atoms whose images lie 13.4 Å apart, and corrected them likewise. That changed their energies by −0.09 eV at +2, −0.03 eV at +1 and −0.02 eV at 0. HSE06 wasn't run in that cell, and its energies at those charges are given the same changes. Any other charge takes the change of the nearest one that was repeated.", "No negative state was found to be stable in the gap.", "Counting from the valence-band top, the study from r²SCAN's energies, in the same gap, has (+2/+1) at 0.88 eV; (+1/0) at 1.80 eV.", "At a charge of +2, it has 3 S at 2.29 Å and 1 Se at 2.39 Å, where Zn had 3 S at 2.34 Å and 1 Se at 2.42 Å. At a charge of +1, with one unpaired electron and 90% of the atoms' spin on one Ti, it has 3 S at 2.37 Å and 1 Se at 2.47 Å, where Zn had 3 S at 2.34 Å and 1 Se at 2.42 Å. At a charge of 0, with two unpaired electrons and 84% of the atoms' spin on one Ti, it has 3 S at 2.43 Å and 1 Se at 2.51 Å, where Zn had 3 S at 2.34 Å and 1 Se at 2.42 Å.", "The defect's own relaxation in HSE06 gained 0.01 eV at +2, 0.01 eV at +1, 0.01 eV at 0, 0.02 eV at −1, 0.02 eV at −2, 0.01 eV at −3 and 0.37 eV at −4.", "The atoms then move, by 1.6 amu^½ Å in mass-weighted distance, and give 0.33 eV to phonons, so the emission peaks at 1.40 eV. Of that relaxation, 0.13 eV is the correction for the cell's size, mostly for the ions' polarisation beyond it. The motion and its forces are only those within the cell. By the forces that set off that motion, the phonons' mean energy is 34 meV, and so the Huang–Rhys factor is 9.5. That makes the band 0.25 eV wide at half its height in the cold, and 0.33 eV at 300 K. The two states' parabolas cross 1.5 eV up, which is the classical barrier to capture without light. Any error in HSE06's gap passes into these energies. Stiff modes rule the phonons' mean energy, so the Huang–Rhys factor is a lower bound. This isn't the light of a transition within Ti's own d or f shells, which wasn't calculated. This hybrid's light, as it's calculated here, wasn't checked against measurement.", "Where Ti has a partly filled d or f shell, its levels are less sure, since its starting structures and spins come from semilocal functionals, and a hybrid too can misplace such a shell.", "HSE06 often makes so wide a gap too narrow, by a few tenths of an eV or, in the widest, by over 2 eV, so levels may lie further from one edge or both than is given, and one just inside the true gap may be missed."], "on DD-RSH-CAM": ["Our DFT code then relaxed the perfect cell and seven of the defect's structures in DD-RSH-CAM, on the same lattice. The perfect cell's atoms hardly moved. The valence-band top and the gap of 3.71 eV are DD-RSH-CAM's by our DFT code for the crystal's own cell, whose atoms were relaxed likewise, but on a k-mesh and with its symmetry kept. That widened the gap by 0.01 eV. DD-RSH-CAM's share of exact exchange falls from 100% at short range to 18% at long range, which is the inverse of the crystal's electronic permittivity, and is half way between at 0.4 Å.", "At each structure's end our DFT code searched for a lower electronic state, with the net spin free. The atoms were held in that search, so it can miss a state that is lower only once they have moved. At a charge of −4 the state that counts is that search's, with four unpaired electrons, and lies 0.77 eV below the state with no net spin from which the search began, which is part of its gain on relaxing.", "With r²SCAN, VASP also relaxed the states that are stable or nearly so in a larger supercell, of 96 atoms whose images lie 13.4 Å apart, and corrected them likewise. That changed their energies by −0.09 eV at +2, −0.03 eV at +1 and −0.02 eV at 0. DD-RSH-CAM wasn't run in that cell, and its energies at those charges are given the same changes. Any other charge takes the change of the nearest one that was repeated.", "No negative state was found to be stable in the gap.", "Counting from the valence-band top, the study from r²SCAN's energies, in HSE06's gap of 3.0 eV, has (+2/+1) at 0.88 eV; (+1/0) at 1.80 eV. That puts (+2/+1) 2.15 eV and (+1/0) 1.23 eV below HSE06's conduction-band bottom.", "At a charge of +2, it has 3 S at 2.28 Å and 1 Se at 2.39 Å, where Zn had 3 S at 2.34 Å and 1 Se at 2.42 Å. At a charge of +1, with one unpaired electron and 92% of the atoms' spin on one Ti, it has 3 S at 2.36 Å and 1 Se at 2.47 Å, where Zn had 3 S at 2.34 Å and 1 Se at 2.42 Å. At a charge of 0, with two unpaired electrons and 86% of the atoms' spin on one Ti, it has 3 S at 2.43 Å and 1 Se at 2.51 Å, where Zn had 3 S at 2.34 Å and 1 Se at 2.42 Å.", "The defect's own relaxation in DD-RSH-CAM gained 0.04 eV at +2, 0.02 eV at +1, 0.01 eV at 0, 0.03 eV at −1, 0.07 eV at −2, 0.05 eV at −3 and 0.83 eV at −4.", "Of that relaxation, 0.13 eV is the correction for the cell's size, mostly for the ions' polarisation beyond it. The motion and its forces are only those within the cell. By the forces that set off that motion, the phonons' mean energy is 36 meV, and so the Huang–Rhys factor is 10. That makes the band 0.27 eV wide at half its height in the cold, and 0.35 eV at 300 K. The two states' parabolas cross 1.9 eV up, which is the classical barrier to capture without light. Any error in DD-RSH-CAM's gap passes into these energies. Stiff modes rule the phonons' mean energy, so the Huang–Rhys factor is a lower bound. This isn't the light of a transition within Ti's own d or f shells, which wasn't calculated. This hybrid's light, as it's calculated here, wasn't checked against measurement.", "Where Ti has a partly filled d or f shell, its levels are less sure, since its starting structures and spins come from semilocal functionals, and a hybrid too can misplace such a shell."]}, "run_times": ["HSE06 single point, with a search for lower states, in our DFT code, 2 runs (48 atoms): 123 to 457 s each on 8 vCPUs (AMD EPYC, Intel Xeon).", "HSE06 relaxation, with a search for lower states, in our DFT code, 8 runs (48 atoms): 52 to 832 s each on 8 vCPUs (AMD EPYC, Intel Xeon).", "HSE06 band edges of the host in our DFT code, 2 runs (8 atoms): 10 s each on 16 vCPUs (Intel Xeon).", "HSE06 relaxation of the host's own cell in our DFT code (8 atoms): 12 s on 8 vCPUs (AMD EPYC).", "DD-RSH-CAM single point, with a search for lower states, in our DFT code, 2 runs (48 atoms): 678 to 1,896 s each on 8 vCPUs (Intel Xeon).", "DD-RSH-CAM relaxation, with a search for lower states, in our DFT code, 9 runs (48 atoms): 73 to 1,687 s each on 8 vCPUs (AMD EPYC, Intel Xeon).", "DD-RSH-CAM band edges of the host in our DFT code, 2 runs (8 atoms): 15 to 16 s each on 16 vCPUs (AMD EPYC, Intel Xeon).", "DD-RSH-CAM relaxation of the host's own cell in our DFT code (8 atoms): 11 s on 8 vCPUs (AMD EPYC).", "HSE06 single point of a reference in our DFT code, 2 runs (2 atoms): 21 to 24 s each on 8 vCPUs (AMD EPYC).", "r²SCAN single point, with a search for lower states, in our DFT code, 4 runs (48 atoms): 29 to 85 s each on 8 vCPUs (AMD EPYC, Intel Xeon).", "r²SCAN single point of a reference in our DFT code, 2 runs (2 atoms): 4 to 6 s each on 8 vCPUs (AMD EPYC).", "G₀W₀ of the host in our DFT code (8 atoms): 8 s on 16 vCPUs (AMD EPYC).", "G₀W₀ of a doped supercell in our DFT code (48 atoms): 42 s on 16 vCPUs (AMD EPYC)."]}